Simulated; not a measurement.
{"formula": "Sc2CoIn", "space_group": "P4/mmm", "property": "orbital make-up of the electronic states", "method": {"name": "r²SCAN, with Löwdin's projections of the states", "program": "our DFT code", "known_error": "In our tests on 61 crystals, our DFT code and VASP agreed within 0.05 eV on a centre and 1 point on a share nine times in ten, but another choice of orbitals often changes a share by 10 to 60% of itself, and typically moves a centre by 0.1 eV, or by 0.3 for an early metal's d and 0.7 for a metal's p."}, "notes": ["Our DFT code projects the states on free atoms' orbitals, made orthogonal by Löwdin's method, and our own script averages over energy, so counts and shares are approximate.", "A shell's centre is the mean energy of the middle 80% of its filled states, over all its element's atoms, and its marks are the means around their 10% and 90% points. Its count includes its share of the bonds, so a formally empty shell has one too.", "Energies are from the Fermi level, and states are counted down to −12 eV, or −17 for Sc 3d, In 5s and In 5p. A shell may have gaps between its marks, so its centre is a mean and needn't be a level. Weight in a distant band can pull a mark far out, and the centre too.", "Densities of states are of both spins, and are converged to about 5%, except beside narrow peaks and in dips. Those at the Fermi level are averaged over about 0.1 eV, so beside a steep edge they take in its tail.", "The rest of the states lies in shells that aren't named, such as most elements' outer s, or in no orbital, as between the atoms. Most metals' empty p shells aren't projected on, so their neighbours' counts and shares take in part of that weight.", "The d shell of Sc is wide enough to take in part of the neighbours' states, so its weight in the filled states and at the Fermi level can be too high.", "These states are calculated without spin–orbit coupling, which would split In 5p.", "The remaining notes are on the crystal's structure and ground state.", "r²SCAN can give a metal moments that are too large, or that the real one lacks, and can choose the wrong order."], "caution": "The crystal's structure or ground state is in some doubt; see the notes after the results.", "structure": {"cell": {"a": 3.276, "c": 7.12}, "sites": [["Sc", "2g", 0, 0, 0.2111], ["Co", "1c", 0.5, 0.5, 0], ["In", "1d", 0.5, 0.5, 0.5]], "relaxed_in": "r²SCAN", "starting_structure": "a calculated one from the Open Quantum Materials Database"}, "values": {"filled_shells": {"Sc 3d": {"electrons_per_atom": 1.9, "centre_eV": -1.81, "lower_mark_eV": -4.1, "upper_mark_eV": -0.5}, "Co 3d": {"electrons_per_atom": 7.8, "centre_eV": -2.24, "lower_mark_eV": -3.4, "upper_mark_eV": -1.3}, "In 5s": {"electrons_per_atom": 1.2, "centre_eV": -5.96, "lower_mark_eV": -8.1, "upper_mark_eV": -2.8}, "In 5p": {"electrons_per_atom": 2.6, "centre_eV": -2.55, "lower_mark_eV": -6.1, "upper_mark_eV": -0.7}}, "states_at_the_fermi_level_per_eV_per_atom": 0.44, "mean_states_per_eV_per_atom_in_ranges_from_the_fermi_level": {"−1.5 to 0 eV": 0.76, "−0.3 to 0 eV": 0.41, "0 to 0.3 eV": 0.43, "0 to 1.5 eV": 0.81}, "shares_at_the_fermi_level_percent": {"Sc 3d": 54, "Co 3d": 17, "In 5p": 15, "In 5s": 2, "the rest": 12}, "states_at_the_fermi_level_per_eV_per_atom_of_its_element": {"Sc 3d": 0.47, "Co 3d": 0.3, "In 5s": 0.027, "In 5p": 0.27}}, "ground_state": {"method": "r²SCAN", "program": "our DFT code", "energy_above_hull_meV_per_atom": 0, "magnetic_order": "ferromagnetic", "kind_of_order_is_decided_in_this_method": false}, "notes_on_the_results": {"notes": ["Within 1.5 eV of the Fermi level the density of states, per eV and atom and averaged over about 0.1 eV, is highest (1.93) at the lower end of that range. Within 1.5 eV of the Fermi level it is lowest (0.32) at −0.35 eV.", "The remaining notes are on the crystal's structure and ground state.", "The magnetic order is undecided, since the lowest states are too close to rank with confidence."]}, "run_times": {"this_property": ["Our DFT code, r²SCAN single point with density of states (4 atoms, 605 k-points, 3,600-point k-mesh for the density of states, spin-polarised): 33 s on 4 vCPUs (AMD EPYC)."]}}